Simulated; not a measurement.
{"material": "amorphous SiO₂/largely crystalline HfO₂ with an oxide layer of 50% Al and 50% Mg, at 3.6×10¹⁴ cations/cm²", "family": "thinner and thicker dipole layers between amorphous silica and largely crystalline hafnia", "design": {"dopant": "Mg", "codopant": "Al", "share": 50, "cations": 4}, "added_cations_1e14_per_cm2": {"Al": 1.81, "Mg": 1.81}, "method": "Learned potentials made this structure. NEP89 quenched the two films, and PET-MAD relaxed them, and then, with every mass set to 25 u, melted the middle of the stack at 5000 K, held it at 3200 K for 4.5 ps, cooled it to 1400 K in 9 ps and then to 100 K, and relaxed it. r²SCAN at 500 eV (PAW, Γ point, dipole correction) then relaxed it for up to 12 steps, towards 0.12 eV/Å. Atoms tagged 0 stayed where the potentials put them, and those tagged 2 moved as one body. The undoped stacks' and crystalline oxides' values were calculated beforehand in the DFT code, with the same PAW files. A threshold shift is the vacuum step of a blank, which is the same stack with a layer of HfO₂, less this stack's. The blank's layer has as many cations as this one. What HSE06 adds to the blank is taken from a blank with eight. No cell was tested for whether bonds still join the silica to the hafnia.", "check_against_measurements": "At this dose the method failed its check. With La, Al and Y, mean shifts from the blank were 0.165 V off, where predicting no shift gives 0.166, though the three came out in the measured order. From the stack with no layer, which wasn't the check's zero, they were 0.05 V off. The measured values were interpolated or scaled from other doses, and the other elements and quantities are unchecked at this one. Measured with Al alone, in other stacks: +40 mV for each 10¹⁴/cm² (Suarez-Segovia et al., IEEE Electron Device Letters), and +0.12 V for 0.56 nm of its oxide (Zheng et al., IEEE Transactions on Electron Devices, 2022). Measured with Mg alone, in other stacks: −0.2 V (Ritzenthaler et al., ICICDT 2015) and −0.5 V (Sato et al., VLSI Symposium 2008), both at unknown doses.", "limits": "There is no silicon channel, gate metal or fixed charge, and the layer was put at the interface by hand. The potentials have no explicit long-range electrostatics. PET-MAD's energies favour large dipoles more than r²SCAN's do, so it probably exaggerates differences between layers. The slab's free faces can set its gap. The melt's height is fixed by an assumed volume for each oxide, which the added thickness mostly repeats.", "note": "This is one small glass. Its step scatters from glass to glass by 0.6 to 1.2 V, depending on the layer, so only the mean of many is a prediction. A state's shares are as the DFT code divides it among the atoms, and another division would give other shares.", "zero_of_the_shifts": "The blank only adds HfO₂ to HfO₂, which should shift nothing, yet its vacuum step lies 0.21 ± 0.05 V from that of the stack with no layer, for an unknown cause. So the zero of these shifts is unsure by about that much, and those from the blank were mostly more negative than the measured ones. This layer's mean shift is negative from the blank and positive from the stack with no layer, so the calculation doesn't show which way it moves a threshold.", "threshold_shift_of_all_cells_V": {"mean": -0.054, "standard_error": 0.075, "cells": 126, "mean_from_the_stack_with_no_layer": 0.156}, "r2SCAN": {"vacuum_step_hafnia_less_silica_eV": -1.979, "slab_gap_eV": 3.559, "highest_filled_state_shares": {"O": 0.96, "Si": 0.04, "Hf": 0.0, "Al": 0.0, "Mg": 0.0}, "lowest_empty_state_shares": {"O": 0.4, "Si": 0.0, "Hf": 0.59, "Al": 0.0, "Mg": 0.0}, "threshold_shift_V": 0.059, "largest_force_left_eV_per_angstrom": 0.096, "dopants": {"Al": {"effective_coordination_number": 4.25, "oxygen_bond_angstrom": 1.798, "share_of_its_oxygens_on_Si": 0.44, "share_of_its_oxygens_on_Hf": 0.67}, "Mg": {"effective_coordination_number": 3.84, "oxygen_bond_angstrom": 2.007, "share_of_its_oxygens_on_Si": 0.89, "share_of_its_oxygens_on_Hf": 0.56}}, "Si_O_Si_bridges": 39, "oxygens_on_one_Si": 18, "O_O_bonds": 0}, "structure_from_the_learned_potentials": {"cell_angstrom": [10.5, 10.5, 28.0], "elements": "O O O O O O O O Si O Si O O O Si O Si O O Si O Si O O Si Si Si O O O Si O O O Si O Si O O O Si O O O O O O O O Si Si Si Si O Si O O O O Si O O Si O Si O Si O O O Si Si Hf O O Hf Hf O O O O Hf O O O O O Hf O Hf O O O O Hf O O Hf O Hf O Hf O O O O O O Hf O O O O Hf Hf Hf O Hf O O Hf O O O Hf O Hf O O O Hf Hf O O Hf O Hf O O O Hf O Hf O O O O O Al Mg Al Mg O", "tags": "001010101101101100101000000111100101010101101000101000101111001110101011212122221212212111121121211212122211222212112122112122122122112111121211111111111", "positions_angstrom": [[5.346, 7.885, 5.776], [6.791, 5.822, 6.177], [9.333, 9.606, 9.159], [0.037, 2.566, 6.992], [8.267, 1.009, 14.966], [3.437, 4.273, 8.411], [8.08, 4.431, 12.57], [1.665, 0.792, 6.024], [4.322, 8.456, 12.03], [5.467, 4.201, 11.83], [1.586, 2.216, 6.786], [7.239, 5.013, 10.125], [9.678, 7.924, 11.029], [2.336, 8.826, 7.523], [7.724, 9.883, 9.393], [1.654, 3.493, 10.061], [7.77, 0.373, 6.625], [4.191, 5.452, 6.153], [3.584, 2.5, 12.869], [1.474, 7.513, 7.999], [6.756, 2.256, 16.89], [8.383, 5.905, 6.446], [7.542, 0.557, 8.221], [5.347, 9.317, 7.973], [9.937, 8.491, 6.236], [5.214, 8.133, 9.087], [2.143, 9.734, 6.162], [0.27, 10.344, 11.44], [5.562, 9.088, 12.91], [4.348, 8.095, 10.424], [9.562, 9.612, 10.783], [5.153, 6.782, 8.172], [8.458, 3.424, 8.312], [5.646, 1.474, 12.061], [2.932, 2.97, 9.226], [3.82, 7.093, 12.777], [5.375, 6.476, 6.575], [1.45, 0.786, 18.935], [8.534, 5.994, 8.072], [1.372, 7.88, 12.361], [9.028, 3.075, 6.814], [5.612, 0.943, 15.064], [9.82, 4.68, 10.129], [8.937, 9.77, 6.326], [1.121, 5.746, 11.387], [9.098, 7.178, 5.7], [3.725, 9.862, 5.72], [1.899, 6.135, 7.219], [8.03, 10.226, 11.008], [8.52, 4.809, 9.182], [6.972, 1.877, 15.27], [2.922, 4.879, 6.98], [5.168, 9.394, 6.344], [10.449, 7.977, 7.691], [9.075, 10.113, 15.237], [0.84, 8.941, 5.457], [6.773, 8.544, 9.574], [3.358, 9.766, 12.151], [8.32, 8.908, 14.454], [4.731, 2.767, 11.71], [6.382, 10.398, 5.911], [2.355, 1.893, 8.173], [0.656, 7.339, 10.985], [4.106, 2.522, 10.219], [8.17, 4.464, 14.208], [8.192, 1.866, 6.117], [1.402, 0.643, 15.381], [2.261, 3.598, 6.189], [1.522, 7.451, 9.621], [8.988, 4.465, 5.962], [0.561, 4.154, 11.03], [6.856, 5.074, 11.696], [3.941, 2.397, 22.117], [6.928, 0.735, 18.841], [2.652, 4.15, 22.487], [4.469, 0.565, 13.353], [1.275, 4.149, 21.018], [0.153, 9.399, 20.721], [7.933, 5.892, 20.527], [7.927, 9.394, 20.526], [6.482, 5.829, 17.163], [3.937, 9.397, 22.118], [9.263, 9.959, 16.838], [5.406, 5.898, 20.72], [5.092, 7.647, 22.539], [3.982, 0.622, 18.894], [2.679, 9.397, 20.535], [6.874, 7.615, 13.881], [5.259, 7.329, 15.126], [10.46, 3.742, 16.721], [9.524, 4.034, 14.981], [7.897, 7.646, 22.479], [3.811, 6.64, 17.236], [4.656, 4.444, 15.501], [1.274, 7.65, 21.019], [6.673, 9.417, 16.897], [2.646, 0.647, 22.489], [2.485, 9.585, 18.383], [1.244, 2.26, 15.646], [3.943, 5.897, 22.115], [1.836, 10.258, 16.627], [6.526, 4.149, 21.012], [1.379, 3.932, 18.773], [10.338, 7.65, 22.543], [5.093, 4.148, 22.54], [2.649, 7.65, 22.491], [7.025, 3.32, 14.588], [1.853, 5.201, 16.463], [9.186, 9.397, 22.11], [2.683, 5.901, 20.534], [0.155, 2.399, 20.721], [5.402, 9.399, 20.722], [4.211, 2.233, 17.038], [9.188, 2.398, 22.111], [5.324, 0.523, 17.404], [3.53, 5.904, 15.298], [5.089, 0.648, 22.542], [2.808, 2.335, 18.507], [7.896, 0.65, 22.475], [10.336, 0.648, 22.539], [8.067, 6.008, 18.439], [3.928, 4.259, 18.549], [7.899, 4.15, 22.488], [6.61, 7.743, 18.892], [6.519, 0.649, 21.01], [7.93, 2.406, 20.527], [8.132, 9.316, 18.334], [0.158, 5.9, 20.726], [10.34, 4.147, 22.541], [4.202, 9.254, 17.316], [1.272, 0.649, 21.017], [9.187, 5.896, 22.113], [9.122, 7.678, 18.465], [7.73, 5.968, 14.612], [6.522, 7.649, 21.009], [1.732, 7.68, 18.813], [2.372, 5.749, 18.333], [0.107, 10.398, 14.626], [6.621, 6.596, 12.187], [2.681, 2.395, 20.536], [5.532, 7.71, 17.111], [5.403, 2.399, 20.722], [5.435, 3.999, 17.274], [6.945, 3.961, 18.845], [9.348, 2.494, 17.739], [2.508, 0.493, 14.188], [0.491, 3.394, 12.386], [2.334, 5.169, 13.851], [7.843, 2.378, 18.588], [1.855, 3.192, 13.722], [2.261, 6.361, 12.639], [1.461, 9.869, 12.794], [9.588, 5.228, 17.602]]}, "structure_after_r2SCAN": {"cell_angstrom": [10.5, 10.5, 28.0], "elements": "O O O O O O O O Si O Si O O O Si O Si O O Si O Si O O Si Si Si O O O Si O O O Si O Si O O O Si O O O O O O O O Si Si Si Si O Si O O O O Si O O Si O Si O Si O O O Si Si Hf O O Hf Hf O O O O Hf O O O O O Hf O Hf O O O O Hf O O Hf O Hf O Hf O O O O O O Hf O O O O Hf Hf Hf O Hf O O Hf O O O Hf O Hf O O O Hf Hf O O Hf O Hf O O O Hf O Hf O O O O O Al Mg Al Mg O", "tags": "001010101101101100101000000111100101010101101000101000101111001110101011212122221212212111121121211212122211222212112122112122122122112111121211111111111", "positions_angstrom": [[5.346, 7.885, 5.776], [6.791, 5.822, 6.177], [9.333, 9.568, 9.155], [0.037, 2.566, 6.992], [8.348, 0.913, 14.94], [3.437, 4.273, 8.411], [8.102, 4.322, 12.583], [1.665, 0.792, 6.024], [4.355, 8.367, 12.045], [5.494, 4.108, 11.864], [1.586, 2.216, 6.786], [7.247, 4.963, 10.143], [9.682, 7.878, 11.038], [2.336, 8.826, 7.523], [7.734, 9.882, 9.395], [1.658, 3.475, 10.07], [7.77, 0.373, 6.625], [4.191, 5.452, 6.153], [3.595, 2.409, 12.863], [1.474, 7.513, 7.999], [6.821, 2.089, 16.889], [8.383, 5.905, 6.446], [7.542, 0.557, 8.221], [5.347, 9.317, 7.973], [9.937, 8.491, 6.236], [5.214, 8.133, 9.087], [2.143, 9.734, 6.162], [0.301, 10.269, 11.432], [5.593, 8.977, 12.941], [4.373, 8.033, 10.438], [9.572, 9.57, 10.776], [5.153, 6.782, 8.172], [8.458, 3.424, 8.312], [5.651, 1.389, 12.032], [2.932, 2.97, 9.226], [3.831, 7.008, 12.793], [5.375, 6.476, 6.575], [1.524, 0.623, 18.923], [8.534, 5.994, 8.072], [1.391, 7.823, 12.383], [9.028, 3.075, 6.814], [5.69, 0.819, 15.031], [9.83, 4.689, 10.117], [8.937, 9.77, 6.326], [1.131, 5.71, 11.387], [9.098, 7.178, 5.7], [3.725, 9.862, 5.72], [1.899, 6.135, 7.219], [8.056, 10.219, 11.007], [8.52, 4.809, 9.182], [7.039, 1.753, 15.262], [2.922, 4.879, 6.98], [5.168, 9.394, 6.344], [10.449, 7.977, 7.691], [9.134, 10.003, 15.217], [0.84, 8.941, 5.457], [6.769, 8.555, 9.577], [3.4, 9.682, 12.155], [8.389, 8.802, 14.431], [4.736, 2.69, 11.702], [6.382, 10.398, 5.911], [2.355, 1.893, 8.173], [0.67, 7.308, 10.994], [4.103, 2.499, 10.214], [8.223, 4.357, 14.22], [8.192, 1.866, 6.117], [1.467, 0.509, 15.395], [2.261, 3.598, 6.189], [1.522, 7.445, 9.624], [8.988, 4.465, 5.962], [0.552, 4.13, 11.023], [6.878, 4.975, 11.714], [4.009, 2.236, 22.105], [6.982, 0.575, 18.832], [2.72, 3.989, 22.475], [4.515, 0.476, 13.342], [1.344, 3.988, 21.005], [0.222, 9.238, 20.708], [8.002, 5.731, 20.514], [7.996, 9.233, 20.514], [6.531, 5.662, 17.148], [4.006, 9.236, 22.106], [9.301, 9.841, 16.82], [5.475, 5.737, 20.707], [5.16, 7.486, 22.526], [4.052, 0.472, 18.879], [2.748, 9.236, 20.522], [6.933, 7.506, 13.885], [5.326, 7.179, 15.119], [10.513, 3.59, 16.734], [9.572, 3.909, 14.994], [7.966, 7.485, 22.466], [3.863, 6.487, 17.226], [4.668, 4.302, 15.488], [1.343, 7.489, 21.007], [6.726, 9.244, 16.871], [2.715, 0.486, 22.476], [2.554, 9.421, 18.37], [1.312, 2.116, 15.704], [4.012, 5.736, 22.103], [1.893, 10.077, 16.612], [6.595, 3.988, 21.0], [1.44, 3.765, 18.755], [10.406, 7.489, 22.53], [5.162, 3.987, 22.527], [2.718, 7.489, 22.478], [7.072, 3.227, 14.637], [1.897, 5.057, 16.452], [9.254, 9.236, 22.098], [2.752, 5.74, 20.521], [0.224, 2.239, 20.709], [5.47, 9.238, 20.71], [4.273, 2.068, 17.021], [9.256, 2.237, 22.098], [5.385, 0.359, 17.389], [3.576, 5.778, 15.272], [5.158, 0.488, 22.529], [2.865, 2.177, 18.486], [7.965, 0.489, 22.463], [10.405, 0.487, 22.527], [8.112, 5.848, 18.426], [3.988, 4.096, 18.521], [7.968, 3.99, 22.476], [6.66, 7.584, 18.881], [6.588, 0.488, 20.997], [7.998, 2.245, 20.514], [8.182, 9.159, 18.307], [0.227, 5.739, 20.714], [10.409, 3.986, 22.529], [4.266, 9.093, 17.318], [1.341, 0.488, 21.005], [9.256, 5.735, 22.1], [9.16, 7.522, 18.422], [7.81, 5.872, 14.62], [6.59, 7.488, 20.997], [1.803, 7.521, 18.814], [2.428, 5.591, 18.312], [0.171, 10.289, 14.624], [6.646, 6.495, 12.214], [2.75, 2.234, 20.523], [5.585, 7.542, 17.097], [5.472, 2.238, 20.709], [5.487, 3.837, 17.239], [6.987, 3.791, 18.834], [9.408, 2.338, 17.748], [2.569, 0.391, 14.203], [0.464, 3.373, 12.386], [2.348, 5.078, 13.833], [7.893, 2.218, 18.57], [1.855, 3.107, 13.688], [2.262, 6.297, 12.648], [1.497, 9.808, 12.782], [9.65, 5.068, 17.634]]}, "run_times": ["melt and quench of 2 cells with the learned potential PET-MAD, 64 runs (153 atoms): 1,910 to 5,342 s each on 4 vCPUs (AMD EPYC, Intel Xeon).", "r²SCAN relaxation, 128 runs (153 atoms): 105 to 599 s each on 16 vCPUs (AMD EPYC, Intel Xeon).", "HSE06 single point, 3 runs (153 atoms): 315 to 392 s each on 16 vCPUs (AMD EPYC)."]}